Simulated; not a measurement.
{"formula": "KMnSn3O8", "space_group": "Cm", "property": "Mössbauer parameters", "of": {"nucleus": "119Sn"}, "method": {"name": "r²SCAN", "program": "dft", "known_error": "In our tests its isomer shifts missed 27 measured ones by 0.12 mm/s on average, and its splittings were typically a quarter off, and too large for tin(II)."}, "notes": ["The parameters are for atoms at rest. Velocities are for the γ ray of 23.87 keV. They are calculated without the U, on the structure and in the magnetic order that r²SCAN+U gave. The splitting has the sign of eQVzz, for the excited level's tabulated quadrupole moment Q of −132 mb (Stone, IAEA, INDC(NDS)-0833, 2021). A site's number counts its element's sites in the structure's order.", "The hyperfine field rests on the calculated magnetic order, leaves out its orbital and dipolar parts, and isn't given as a value. At Sb in Pd₂MnSb it was 15% too large (Phys. Rev. C 13, OSTI 7362589).", "The isomer shift is against CaSnO₃ or SnO₂, from the density at the nucleus by a straight line that is fitted to the measured shifts of 27 sites. How well it ranks similar crystals hasn't been tested.", "Spin–orbit coupling is left out, which can move the gradients at and beside Sn. In our tests it moved some heavy elements' by next to nothing, and Bi's in Bi₂Se₃ by over half.", "The gradients are those of the magnetic state, whose order, uneven filling of the orbitals or slight distortion can give a site a gradient or an asymmetry that the structure's symmetry forbids.", "Where the asymmetry is near 1, the signs and Vzz's axis say little.", "The remaining notes are on the crystal's structure and ground state.", "In our tests on oxides, the gap in r²SCAN with a U missed measured ones by 0.5 eV on average, and was about as often too wide as too narrow.", "r²SCAN+U can choose the wrong magnetic order, or give one to a crystal that really has none."], "caution": "The crystal's structure or ground state is in some doubt; see the notes after the results.", "values": {"sites": {"Sn1": {"isomer_shift_mm_per_s": 0.25, "quadrupole_splitting_mm_per_s": 1.03, "Vzz_1e21_V_per_m2": -11.4, "asymmetry": 0.73, "Vzz_axis": "towards a neighbouring O", "contact_hyperfine_field_T": null}, "Sn2": {"isomer_shift_mm_per_s": 0.21, "quadrupole_splitting_mm_per_s": 1.02, "Vzz_1e21_V_per_m2": -10.8, "asymmetry": 0.93, "Vzz_axis": "towards a neighbouring O", "contact_hyperfine_field_T": null}, "Sn3": {"isomer_shift_mm_per_s": 0.17, "quadrupole_splitting_mm_per_s": -0.62, "Vzz_1e21_V_per_m2": 7.46, "asymmetry": 0.11, "Vzz_axis": "at 77° to its shortest bond (to O)", "contact_hyperfine_field_T": null}}, "mean_isomer_shift_mm_per_s": 0.21}, "structure": {"cell": {"a": 14.482, "b": 3.209, "c": 10.243, "beta": 134.04}, "sites": [["K", "2a", 0, 0, 0], ["Mn", "2a", 0.3189, 0, 0.1718], ["Sn", "2a", 0.1287, 0, 0.4683], ["Sn", "2a", 0.6564, 0, 0.8202], ["Sn", "2a", 0.8348, 0, 0.4954], ["O", "2a", 0.0288, 0, 0.6941], ["O", "2a", 0.2883, 0, 0.9541], ["O", "2a", 0.323, 0, 0.3609], ["O", "2a", 0.3288, 0, 0.6252], ["O", "2a", 0.6382, 0, 0.3401], ["O", "2a", 0.6585, 0, 0.6233], ["O", "2a", 0.6814, 0, 0.0389], ["O", "2a", 0.9406, 0, 0.2821]], "relaxed_in": "r²SCAN+U (U = 1.7 eV on Mn)", "starting_structure": "a calculated one from the Materials Project"}, "ground_state": {"method": "r²SCAN+U", "program": "dft", "energy_above_hull_meV_per_atom": 27, "magnetic_order": "ferromagnetic", "kind_of_order_is_decided_in_this_method": false}, "notes_on_the_results": {"notes": ["At Sn1 the calculation gives a contact hyperfine field of +23.8 T, counted as positive along the crystal's net spin moment.", "At Sn2 the calculation gives a contact hyperfine field of +15.8 T, counted as positive along the crystal's net spin moment.", "At Sn3 the calculation gives a contact hyperfine field of +11.9 T, counted as positive along the crystal's net spin moment.", "By Löwdin's projections, Sn1's valence shell holds 0.84 s and 1.47 p electrons, of which the p orbital along the axis of Vzz holds 0.50 electrons, and the two across it 0.48 each on average; Sn2's valence shell holds 0.84 s and 1.48 p electrons, of which the p orbital along the axis of Vzz holds 0.51 electrons, and the two across it 0.48 each on average; Sn3's valence shell holds 0.83 s and 1.46 p electrons, of which the p orbital along the axis of Vzz holds 0.48 electrons, and the two across it 0.49 each on average. These counts move charge from anions to cations, so they compare only between sites with like neighbours, and to about 0.03 electron. In our tests an imbalance of under 0.2 electron followed the gradient poorly. In a few test crystals an s electron was worth about +3.6 mm/s of shift, and a p electron −0.4.", "The remaining notes are on the crystal's structure and ground state.", "Another structure of this formula, one from the Materials Project in space group P1, lies 14 meV per atom below the crystal.", "The magnetic order is undecided, since the lowest states are too close to rank with confidence.", "The gap depends on the order: in r²SCAN+U and on the same k-points, another state, with opposed spins and no net moment, has a gap that is 0.13 eV wider.", "The electrons with a U may settle in several states, and this is the lowest that a search found in this cell."]}, "run_times": {"this_property": ["r²SCAN single point (13 atoms, 81 k-points, spin-polarised): 31 s on 4 vCPUs (AMD EPYC).", "r²SCAN single point, 2 runs (13 atoms, 576 k-points, spin-polarised): 2.0 to 2.1 min each on 16 vCPUs (Intel Xeon).", "r²SCAN single point with electric field gradients, 2 runs (13 atoms, spin-polarised): 1.9 min (576 k-points) and 3.0 min (1,152 k-points) on 16 vCPUs (Intel Xeon).", "Together these used 2.4 vCPU-hours."]}}